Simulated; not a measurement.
{"subject": "Diffusion of one Ni adatom on Rh(110)", "series": ["Adatoms on Rh(110), in which the adatom changes", "Ni adatoms on metals' fcc (110) faces, in which the substrate's metal changes"], "substrate": "The cell has Rh₈₄ and one adatom, in 10.69 × 11.34 Å at 90°, and is 23.5 Å high. It was cut from the fcc crystal (a = 3.780 Å in PBEsol), with close-packed rows along x, and its lowest 36 atoms are held. The clean slab was relaxed in each semilocal method, also from one random shake, which found nothing lower by over 0.02 eV. No other reconstruction was tried, whatever the real face does.", "method": {"PBEsol": "Plane-wave PAW in the DFT code, with a cutoff of 420 eV (the middle of a smooth one), 3 × 3 k-points centred on Γ, Gaussian smearing of 0.15 eV extrapolated to zero, and a dipole correction. Spin is collinear, with a free moment. Each site and saddle is converged to 0.03 eV/Å on DFT's own forces, and each saddle's DFT curvature along its path is negative or nearly zero, unless a doubt says otherwise. Forces had an SCF tolerance of 1e-6 eV an atom, which is looser than the default. Each energy had the default, and the program's search for lower electronic states. In a magnetic slab that search keeps the order of the slab's moments.", "r²SCAN+rVV10": "Converged in the same way at its own lattice constant (+0.2%), with a cutoff of 510 eV. PBEsol's points didn't give its barriers, so it had a search of its own, from those paths.", "RPBE": "Converged in the same way at its own lattice constant (+1.9%), with a cutoff of 420 eV. Its points began at PBEsol's, and it had no search of its own for other sites or paths.", "search": "The learned potential PET-OMat-S v1.0.0, corrected to this case's 20 PBEsol points, proposed the structures. From 7 unlike places it found 1 site and traced 2 paths between sites, and 2 exchanges with one surface atom, of which DFT followed the lowest if it came within about 0.6 eV of the hops. Every energy here is DFT's, but which sites a saddle joins, and the stability of each point in other directions, rest on that corrected potential.", "left_out": "The energies have no zero-point or thermal part, and no spin–orbit coupling. The cell is neutral, and the surface has no defects but those named."}, "known_errors": ["Against 87 measured barriers on flat faces, mostly of metals, r²SCAN+rVV10's median error is 26% (0.08 eV), more often too high than too low, which misses our mark of 20%. Between cases that share an adatom or a substrate and differ by over 0.1 eV, it has the right order in 169 of 186 pairs, with a mean error of 47% of the mean difference. The measurements have errors too, and those of different laboratories sometimes differ severalfold. On the 67 that all three have, the median errors are 25% in r²SCAN+rVV10, 26% in PBEsol and 19% in RPBE.", "Against 26 measured adsorption energies of metal atoms, nearly all on metals, r²SCAN+rVV10's median error is 26% (0.53 eV; always guessing the measured median gives 15%), and it binds too strongly in 21. That misses our mark of 10%.", "A harder search from other starts, begun on another potential, was made for 24 random cases of this sort. It changed none of 31 barriers by over 0.03 eV, and 2 more had a value in only one of the searches. Rearranged structures are only met by chance, and it met one over 0.1 eV below the usual search's lowest in 1 of those cases. In one its lowest site was 1.6 eV (20%) higher.", "In 15 random cases on flat metals, two more layers with a finer k-mesh and more vacuum changed barriers by a mean of 0.01 eV (2% of their mean size) and at most 0.03 eV, and adsorption energies by a mean of 0.04 eV (1% or less of their mean size) and at most 0.14 eV. In 1 case the larger cell gave no barrier. In one more the two cells' lowest sites were unlike structures, 2.8 eV apart.", "In 11 random cases on flat metals, a wider cell changed barriers by a mean of 0.01 eV (3% of their mean size) and at most 0.07 eV, and adsorption energies by a mean of 0.04 eV (1% of their mean size) and at most 0.11 eV. In one more the two cells' lowest sites were unlike structures, 1.1 eV apart."], "meanings": "An adsorption energy is from the clean slab and the free atom, and is negative where the atom binds. A barrier for hopping is the highest saddle on the lowest route that was found from the adatom's lowest site to a copy of it, less that site's energy. A structure counts as rearranged, and not as a site, if an atom of the slab has left its place, or if the adatom lies over 2 Å below where it would touch the slab from above (by covalent radii). In an exchange the adatom takes a surface atom's place, and that atom becomes the adatom. Its barrier also counts from the lowest site.", "doubts": ["Some of these results are doubtful; see the notes after them."], "energies_eV": {"barrier for hopping, in the easiest direction": {"PBEsol": 0.541, "r²SCAN+rVV10": 0.433, "RPBE": 0.452}, "barrier for hopping, in any other direction": {"PBEsol": 1.452, "r²SCAN+rVV10": 1.35, "RPBE": 1.141}, "barrier for exchange with a surface atom": {"PBEsol": 0.985, "r²SCAN+rVV10": 0.692, "RPBE": 0.815}, "adsorption energy": {"PBEsol": -5.135, "r²SCAN+rVV10": -4.455, "RPBE": -3.855}}, "agreement_between_methods": ["The barrier for hopping spans 0.108 eV among these 3 methods, or 23% of their mean size.", "The adsorption energy spans 1.280 eV among these 3 methods, or 29% of their mean size.", "Of the easiest hop and exchange, the easiest hop is lower in PBEsol, r²SCAN+rVV10 and RPBE.", "They agree on the sign of each energy that more than one of them gives."], "rates_per_second": {"about": "At 25, 100, 250 and 400 °C, for crossing one copy of that saddle from the site that its barrier counts from, by transition-state theory with no tunnelling or recrossing. Every method takes PBEsol's prefactors, which treat the adatom alone, on a held slab, as a quantum harmonic oscillator. The prefactors haven't been checked against measurements, and an error of 0.1 eV in a barrier changes a rate 49-fold at 25 °C and 5.6-fold at 400 °C.", "hopping, in the easiest direction": {"prefactor": "2.0e12, 2.0e12, 2.0e12, 2.0e12 (from vibrations of 2.5, 4.5 and 6.7 THz at the site, and 5.5 and 6.7 THz across the saddle)", "PBEsol": "1.4e3, 1.0e5, 1.2e7, 1.8e8", "r²SCAN+rVV10": "9.7e4, 2.9e6, 1.4e8, 1.2e9", "RPBE": "4.6e4, 1.6e6, 9.0e7, 8.4e8", "fastest_over_slowest": "67, 29, 11, 6.4"}, "hopping, in any other direction": {"prefactor": "2.3e12, 2.3e12, 2.3e12, 2.3e12 (from vibrations of 2.5, 4.5 and 6.7 THz at the site, and 4.9 and 6.6 THz across the saddle)", "PBEsol": "6.7e-13, 5.7e-8, 2.4e-2, 3.1e1", "r²SCAN+rVV10": "3.5e-11, 1.4e-6, 2.3e-1, 1.8e2", "RPBE": "1.2e-7, 9.0e-4, 2.4e1, 6.7e3", "fastest_over_slowest": "1.8e5, 1.6e4, 9.9e2, 2.1e2"}, "exchange with a surface atom": {"prefactor": "2.0e12, 2.0e12, 2.0e12, 2.0e12 (assumed to be that for hopping in the easiest direction, so these rates may be tenfold off or more)", "PBEsol": "4.5e-5, 1.0e-1, 6.6e2, 8.6e4", "r²SCAN+rVV10": "4.1e0, 9.1e2, 4.4e5, 1.3e7", "RPBE": "3.4e-2, 2.0e1, 2.9e4, 1.6e6", "fastest_over_slowest": "9.0e4, 9.1e3, 6.6e2, 1.6e2"}}, "routes_in_PBEsol": {"barrier for hopping, in the easiest direction": "The route runs along the close-packed rows. On the corrected potential the route has 1 move, of 2.7 Å, and advances by (2.7, 0.0) Å.", "barrier for hopping, in any other direction": "The route runs across the close-packed rows. On the corrected potential the route has 1 move, of 3.8 Å, and advances by (0.0, -3.8) Å.", "barrier for exchange with a surface atom": "On the corrected potential the Rh atom that is pushed out ends 4.6 Å from where the adatom was, across the close-packed rows."}, "sites_and_saddles_in_PBEsol": {"lowest site": {"place": "a hollow of the trough", "nearest_neighbours_A": "1 Rh at 2.38, 4 Rh at 2.52", "height_over_the_clean_slab's_outermost_atom_A": 1.09, "most_displaced_atom_of_the_slab": "Rh, by 0.09 Å", "adatom's_Bader_charge_e": 0.1, "adatom's_Hirshfeld_moment_muB": 0.0, "change_in_the_work_function_eV": -0.01, "atoms_around_the_adatom_A": "Ni 0.00 0.00 0.00; Rh 0.00 0.00 -2.38; Rh 1.33 1.85 -1.06; Rh 1.33 -1.86 -1.06; Rh -1.34 1.85 -1.06; Rh -1.34 -1.86 -1.06; Rh 2.68 0.00 -2.30; Rh -2.69 0.00 -2.30"}, "saddle of the hop in the easiest direction": {"energy_over_the_lowest_site_eV": 0.541, "place": "a long bridge, in the trough", "nearest_neighbours_A": "2 Rh at 2.31, 2 Rh at 2.55", "height_over_the_clean_slab's_outermost_atom_A": 1.04, "most_displaced_atom_of_the_slab": "Rh, by 0.17 Å", "adatom's_Bader_charge_e": 0.14, "adatom's_Hirshfeld_moment_muB": 0.35, "cell's_moment_muB": 0.57, "change_in_the_work_function_eV": -0.04, "adatom's_rough_share_of_the_motion_along_the_path": 0.95, "atoms_around_the_adatom_A": "Ni 0.00 0.00 0.00; Rh 0.00 2.06 -1.04; Rh 0.00 -2.06 -1.04; Rh 1.32 0.00 -2.18; Rh -1.32 0.00 -2.18; Rh 2.67 1.91 -1.02; Rh 2.67 -1.91 -1.02; Rh -2.67 1.91 -1.02; Rh -2.67 -1.91 -1.02; Rh 0.00 1.90 -3.62; Rh 0.00 -1.90 -3.62"}, "saddle of the hop in another direction": {"energy_over_the_lowest_site_eV": 1.452, "place": "a short bridge, on a row", "nearest_neighbours_A": "2 Rh at 2.27", "height_over_the_clean_slab's_outermost_atom_A": 1.77, "most_displaced_atom_of_the_slab": "Rh, by 0.12 Å", "adatom's_Bader_charge_e": 0.12, "adatom's_Hirshfeld_moment_muB": 0.59, "cell's_moment_muB": 1.1, "change_in_the_work_function_eV": -0.23, "adatom's_rough_share_of_the_motion_along_the_path": 0.99, "atoms_around_the_adatom_A": "Ni 0.00 0.00 0.00; Rh -1.45 0.00 -1.75; Rh 1.45 0.00 -1.75; Rh 0.00 1.86 -2.95; Rh 0.00 -1.86 -2.95; Rh -1.33 3.77 -1.77; Rh 1.33 3.78 -1.77; Rh -1.33 -3.78 -1.77; Rh 1.33 -3.78 -1.77; Rh -4.04 0.00 -1.77; Rh 4.04 0.00 -1.77; Rh -2.68 1.89 -2.97; Rh 2.68 1.89 -2.97; Rh -2.68 -1.89 -2.97; Rh 2.68 -1.89 -2.97"}, "saddle of the exchange": {"energy_over_the_lowest_site_eV": 0.985, "nearest_neighbours_A": "1 Rh at 2.32, 1 Rh at 2.38, 1 Rh at 2.40, 1 Rh at 2.72, 1 Rh at 2.75", "height_over_the_clean_slab's_outermost_atom_A": 0.41, "most_displaced_atom_of_the_slab": "Rh, by 1.62 Å, with its neighbours 1 Ni at 2.32, 1 Rh at 2.47, 1 Rh at 2.57, 1 Rh at 2.60, 1 Rh at 2.80 Å", "adatom's_Bader_charge_e": 0.14, "adatom's_Hirshfeld_moment_muB": 0.39, "cell's_moment_muB": 0.92, "change_in_the_work_function_eV": 0.02, "adatom's_rough_share_of_the_motion_along_the_path": 0.58, "atoms_around_the_adatom_A": "Ni 0.00 0.00 0.00; Rh 0.25 -2.27 0.42; Rh -1.34 1.02 -1.69; Rh 1.40 1.01 -1.67; Rh -2.55 -0.87 -0.39; Rh 2.57 -0.91 -0.38; Rh 0.03 2.83 -0.41; Rh 0.04 -0.89 -2.96; Rh -1.28 -2.76 -1.62; Rh 1.40 -2.80 -1.70; Rh -2.65 2.88 -0.40; Rh 2.72 2.89 -0.40; Rh -2.63 -0.90 -2.97; Rh 2.71 -0.89 -2.98; Rh 0.04 2.90 -2.99"}, "end of the exchange": {"nearest_neighbours_A": "1 Rh at 2.52, 1 Rh at 2.54, 1 Rh at 2.55, 3 Rh at 2.58, 2 Rh at 2.67", "height_over_the_clean_slab's_outermost_atom_A": -0.07, "most_displaced_atom_of_the_slab": "Rh, by 2.57 Å, with its neighbours 1 Rh at 2.50, 1 Rh at 2.53, 1 Ni at 2.58, 1 Rh at 2.59, 1 Rh at 2.61 Å", "place": "in the place of the atom that it pushed out", "adatom's_Bader_charge_e": 0.14, "adatom's_Hirshfeld_moment_muB": 0.0, "change_in_the_work_function_eV": -0.06, "atoms_around_the_adatom_A": "Ni 0.00 0.00 0.00; Rh 0.01 0.04 -2.52; Rh -1.34 -1.84 -1.14; Rh -1.31 1.89 -1.10; Rh 1.33 -1.80 1.28; Rh 1.33 -1.85 -1.22; Rh 1.34 1.90 -1.12; Rh 2.67 0.00 0.10; Rh -2.67 0.04 0.07; Rh -2.67 0.04 -2.50; Rh 2.68 0.04 -2.52; Rh 0.00 -3.70 0.10; Rh 0.01 3.81 0.07"}}, "in_the_other_searches": {"r²SCAN+rVV10": {"lowest site": {"place": "a hollow of the trough", "nearest_neighbours_A": "1 Rh at 2.39, 2 Rh at 2.53, 2 Rh at 2.54", "size_of_the_adatom's_moment_muB": 0.95}, "saddle of the easiest hop": {"place": "a long bridge, in the trough", "nearest_neighbours_A": "2 Rh at 2.33, 2 Rh at 2.59", "size_of_the_adatom's_moment_muB": 1.21}}}, "clean_surface": {"work_function_eV": {"PBEsol": 4.78, "r²SCAN+rVV10": 4.71, "RPBE": 4.5}, "top_layer's_d_band_centre_from_the_Fermi_level_eV": {"PBEsol": {"Rh": -1.75}}, "largest_Hirshfeld_moment_of_an_atom_muB": {"PBEsol": 0.0, "r²SCAN+rVV10": 0.97, "RPBE": 0.0}}, "free_atom": {"moment_muB": {"PBEsol": 2.0, "r²SCAN+rVV10": 2.0, "RPBE": 2.0}}, "notes_on_the_results": {"doubts": ["The separate search in r²SCAN+rVV10 gave a lower barrier for exchange with a surface atom. Its saddle isn't quite PBEsol's, so the difference may be a missed path's, and not the functional's.", "The clean slab is magnetic in r²SCAN+rVV10 (up to 0.97 μB on an atom), but not in PBEsol and RPBE. That magnetism may be an error of the functional, which its values then carry."]}, "run_times": ["r²SCAN+rVV10 relaxation of a bulk metal in the DFT code (1 atoms): 9 s on 8 vCPUs (AMD EPYC).", "r²SCAN+rVV10 relaxation of a clean slab (84 atoms): 2,043 s on 16 vCPUs (AMD EPYC).", "PBEsol relaxation of a bulk metal in the DFT code (1 atoms): 8 s on 8 vCPUs (AMD EPYC).", "PBEsol relaxation of a clean slab, 2 runs (84 atoms): 88 to 456 s each on 16 vCPUs (AMD EPYC).", "search for sites and paths on the learned potential PET-OMat-S v1.0.0 (85 atoms): 68 s on 8 vCPUs (AMD EPYC).", "PBEsol single points that steer the search in the DFT code, 5 runs (85 atoms): 12 to 20 s each on one H100.", "search for sites and paths on the learned potential PET-OMat-S v1.0.0, corrected to the DFT points so far, 6 runs (85 atoms): 124 to 265 s each on 8 vCPUs (AMD EPYC, Intel Xeon).", "PBEsol points that settle a minimum, and its search for lower states, in the DFT code, 2 runs (85 atoms): 39 to 43 s each on one H100.", "PBEsol points that settle a saddle, and its search for lower states, in the DFT code, 3 runs (85 atoms): 38 to 44 s each on one H100.", "PBEsol single point of a clean slab, with the search for lower states, in the DFT code (84 atoms): 378 s on 16 vCPUs (AMD EPYC).", "PBEsol states of a free atom in the DFT code (1 atoms): 58 s on 8 vCPUs (AMD EPYC).", "PBEsol single points for the adatom's vibrations in the DFT code, 3 runs (85 atoms): 21 to 40 s each on one H100.", "r²SCAN+rVV10 single point of a clean slab, with the search for lower states, in the DFT code (84 atoms): 1,381 s on 16 vCPUs (AMD EPYC 9755).", "r²SCAN+rVV10 states of a free atom in the DFT code (1 atoms): 150 s on 8 vCPUs (AMD EPYC).", "r²SCAN+rVV10 points that settle a minimum, and its search for lower states, in the DFT code, 2 runs (85 atoms): 51 to 56 s each on one H100.", "r²SCAN+rVV10 points that settle a saddle, and its search for lower states, in the DFT code, 5 runs (85 atoms): 65 to 170 s each on one H100.", "r²SCAN+rVV10 single points that steer the search in the DFT code, 2 runs (85 atoms): 29 to 37 s each on one H100.", "RPBE relaxation of a bulk metal in the DFT code (1 atoms): 8 s on 8 vCPUs (AMD EPYC).", "RPBE relaxation of a clean slab, 2 runs (84 atoms): 84 to 387 s each on 16 vCPUs (AMD EPYC).", "RPBE single point of a clean slab, with the search for lower states, in the DFT code (84 atoms): 395 s on 16 vCPUs (AMD EPYC).", "RPBE states of a free atom in the DFT code (1 atoms): 18 s on 8 vCPUs (AMD EPYC).", "RPBE points that settle a minimum, and its search for lower states, in the DFT code (85 atoms): 35 s on one H100.", "RPBE points that settle a saddle, and its search for lower states, in the DFT code, 3 runs (85 atoms): 39 to 49 s each on one H100."]}